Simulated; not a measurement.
{"formula": "K5Y2Si4O13F", "space_group": "P2_1/m", "property": "point defect", "of": {"defect": "K vacancy", "site": ["K", "2e", 0.2984, 0.25, 0.4949]}, "method": {"name": "r²SCAN supercell at one k-point, searched from several starting structures in PBEsol, corrected for its size, and set against HSE06's band edges", "program": "VASP 6.6.1, with our DFT code for the band edges and the permittivity, and pydefect 0.10.1 for the correction", "known_error": "This sort of defect wasn't checked systematically, but donors' levels deeper than 0.1 eV were 0.4 eV from measured ones on average, and anion vacancies' 0.6 eV, and localised holes were up to 0.8 eV too deep; formation energies were 0.5 eV off for Schottky and Frenkel pairs, nearly all in halides, and a like calculation of neutral oxygen vacancies was 0.8 eV off."}, "notes": ["Charges from +1 to −1 were calculated, in a supercell of 100 atoms whose images lie 9.2 Å apart. There, at one mean-value k-point, away from Γ, VASP relaxed ten defect structures with PBEsol, and then, with r²SCAN, the best at each charge that the defect held. A relaxation stops, often at its first step in the second functional, once it is predicted to gain under 4 meV more in the first or 8 meV in the second, and that gain is counted. One that runs out of steps may have up to 50 meV left. The size correction (after Kumagai and Oba) uses a static permittivity of 8.1 to 11.4 by axis. Of three sites it is on the one that is lowest at a charge of −1, by 0.03 and 0.65 eV in PBEsol. Its other charges were started only there, and on another site its levels may differ. Of the five sites that K has, only three were calculated.", "The remaining notes are on the crystal's structure and ground state.", "The gap in r²SCAN is typically 20 to 30% too narrow, by our tests."], "caution": "Some of these results are doubtful; see the notes after them.", "structure": {"cell": {"a": 7.145, "b": 5.779, "c": 17.972, "beta": 92.45}, "sites": [["K", "2e", 0.0246, 0.25, 0.2502], ["K", "2e", 0.2932, 0.25, 0.6838], ["K", "2e", 0.2984, 0.25, 0.4949], ["K", "2e", 0.6284, 0.25, 0.8049], ["K", "2e", 0.7687, 0.25, 0.0107], ["Y", "2e", 0.0944, 0.25, 0.8691], ["Y", "2e", 0.8303, 0.25, 0.6099], ["Si", "2e", 0.2129, 0.25, 0.0766], ["Si", "2e", 0.4615, 0.25, 0.3261], ["Si", "2e", 0.5836, 0.25, 0.168], ["Si", "2e", 0.8362, 0.25, 0.4166], ["O", "2e", 0.1806, 0.25, 0.9865], ["O", "2e", 0.431, 0.25, 0.2343], ["O", "2e", 0.446, 0.25, 0.0917], ["O", "2e", 0.6891, 0.25, 0.3413], ["O", "2e", 0.7195, 0.25, 0.4921], ["O", "4f", 0.0441, 0.5161, 0.5929], ["O", "4f", 0.1268, 0.0179, 0.1126], ["O", "4f", 0.2931, 0.5173, 0.8283], ["O", "4f", 0.3739, 0.0146, 0.3558], ["F", "2e", 0.9592, 0.25, 0.742]], "relaxed_in": "r²SCAN", "starting_structure": "a calculated one from the Materials Project"}, "values": {"host_band_gap_eV": 6.17, "stable_charges": [0, -1], "further_charges_may_be_stable": true, "transition_levels": [{"charges": "0/-1", "above_valence_band_eV": 1.4, "below_conduction_band_eV": 4.78, "kind": "hole localised at the defect"}], "formation_energy_with_fermi_level_at_valence_band_top_eV": {"0": 1.11, "-1": 2.5}, "formation_energy_with_fermi_level_in_mid_gap_eV": -0.59, "growth_for_these_energies": {"favours_the_defect": "most", "chemical_potentials_from_elements_at_0_K_eV": {"K": -2.69}, "in_equilibrium_with": ["O₂ gas at 1000 K and 1 bar", "solid K₂YF₅ from the Materials Project", "solid Y₂SiO₅ from the Materials Project", "solid K₉Y₃Si₁₂O₃₂F₂ from the Materials Project"]}, "opposite_growth": {"chemical_potentials_from_elements_at_0_K_eV": {"K": -0.74}, "in_equilibrium_with": ["elemental Si", "solid K₂YF₅ from the Materials Project", "solid K₃YSi₂O₇ (structure by analogy)", "solid K₉Y₃Si₁₂O₃₂F₂ from the Materials Project"], "adds_to_formation_energy_eV": 1.95}, "unpaired_electrons": {"0": 1, "-1": 0}, "capture_of_a_carrier": {"charge_before": 0, "captures": "electron", "zero_phonon_line_eV": 4.78, "relaxation_energy_eV": 1.3, "mean_phonon_energy_meV": 67, "huang_rhys_factor": 19.5, "classical_barrier_to_nonradiative_capture_eV": 2.34, "emission_peak_if_radiative_eV": 3.48, "emission_width_at_300_K_eV": 0.75}}, "ground_state": {"method": "r²SCAN", "program": "our DFT code", "energy_above_hull_meV_per_atom": 0, "magnetic_order": "none"}, "notes_on_the_results": {"notes": ["Aligned by the mean electrostatic potential, HSE06's valence-band top lies 0.78 eV below r²SCAN's, and its conduction-band bottom 0.21 eV above r²SCAN's, whose gap is 5.18 eV with the supercell's settings. Unless it is said below, a deep level stays put while those edges move, so its depth changes by that edge's shift.", "At the level (0/−1) the hole is localised on a pair of O that were 2.67 Å apart. Its energy is taken from the orbital that it empties, in the distorted cell with that orbital filled, since r²SCAN would spread it out, and moves with the valence-band top from r²SCAN to HSE06. It isn't known whether the defect can turn positive, since no starting structure put a second hole into the first one's distortion.", "At a charge of −1, one K atom nearby moves 2.9 Å, into the empty site (so that the vacancy is then on that atom's site), and then has 9 O at 2.83 to 3.43 Å and 2 Si at 3.34 Å. At a charge of 0 the defect has the localised hole. It is shared by two O, which close from 2.67 to 2.46 Å and hold 49% and 35% of its orbital.", "At a charge of 0 the defect can capture an electron from the conduction-band bottom, which frees 4.78 eV. The atoms then move, by 3.3 amu^½ Å in mass-weighted distance, and give 1.30 eV to phonons, so the emission peaks at 3.48 eV. Of that relaxation, 0.34 eV is the correction for the cell's size, mostly for the ions' polarisation beyond it. The motion and its forces are only those within the cell. By the forces that set off that motion, the phonons' mean energy is 67 meV, and so the Huang–Rhys factor is 19. That makes the band 0.69 eV wide at half its height in the cold, and 0.75 eV at 300 K. The two states' parabolas cross 2.3 eV up, which is the classical barrier to capture without light. Any error in HSE06's gap passes into these energies. Stiff modes rule the phonons' mean energy, so the Huang–Rhys factor is a lower bound. In our tests in GaN, this method's emission peaks were 0.15 to 0.9 eV too low.", "By this method a hole also traps itself in the perfect crystal, by 0.89 eV, so no more than the rest of its depth binds it to the defect.", "F₂ and O₂ are taken as no richer than at 1000 K and 1 bar, and all else is at 0 K. With the Fermi level less than 3.67 eV below the conduction-band bottom its energy is below zero, so it would form until it had pushed the Fermi level back.", "At a charge of −1 the vacancy has moved from the site that is named to a neighbouring one, which may be of another kind. Only the nearest neighbours are listed, so longer bonds may be left out. HSE06 often makes so wide a gap too narrow, by a few tenths of an eV or, in the widest, by over 2 eV, so levels may lie further from one edge or both than is given, and one just inside the true gap may be missed. The edges' error also passes into the formation energies of charged states, and of those with a shallow or localised carrier."]}, "run_times": {"this_property": ["Our DFT code, r²SCAN single point (50 atoms, 12 k-points): 25 s on 4 vCPUs (AMD EPYC).", "Our DFT code, HSE06 single point (50 atoms, 8 k-points): 61 s on 32 vCPUs (AMD EPYC).", "Our DFT code, r²SCAN single point with band energies (50 atoms, 24 k-points, bands at 4 k-points): 12 s on 16 vCPUs (AMD EPYC).", "Our DFT code, r²SCAN DFPT Γ-point phonons, permittivity and Born charges with their ground state (50 atoms, 12 k-points, further k-points of its own for the field's response): 2.6 min on 16 vCPUs (AMD EPYC).", "pydefect, finite-size charge corrections, 18 runs: 2 to 4 s each on 4 vCPUs, summing to 43 s.", "Its runs, timed or not, include those on the perfect crystal, and any on an element, but not those behind its hull of competing phases."]}}